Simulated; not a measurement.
{"formula": "La15FeGe9", "space_group": "P6_3mc", "property": "a calculation that gave no result", "of": {"calculation": "small strains"}, "method": {"name": "small strains, for the crystal as relaxed in r²SCAN", "program": "The DFT code for the ground state"}, "notes": ["The remaining notes are on the crystal's structure and ground state.", "r²SCAN puts the magnetic metals Cr, Fe and Co too low in energy beside many of their compounds, so one that has been made can seem unstable, most of all where that element is among its competing phases."], "caution": "The crystal's structure or ground state is in some doubt; see the notes after the results.", "structure": {"cell": {"a": 15.388, "c": 7.276}, "sites": [["La", "6c", 0.0818, 0.9182, 0], ["La", "6c", 0.2537, 0.7463, 0.3962], ["La", "6c", 0.4142, 0.5858, 0.9543], ["La", "12d", 0.0221, 0.3454, 0.6992], ["Fe", "2b", "1/3", "2/3", 0.2649], ["Ge", "6c", 0.1322, 0.8678, 0.4242], ["Ge", "6c", 0.198, 0.802, -0.0089], ["Ge", "6c", 0.4698, 0.5302, 0.4437]], "relaxed_in": "r²SCAN", "starting_structure": "a calculated one from the Materials Project"}, "ground_state": {"method": "r²SCAN", "program": "dft", "energy_above_hull_meV_per_atom": 92, "magnetic_order": "ferromagnetic"}, "notes_on_the_results": {"notes": ["A strained cell's calculation didn't finish.", "The remaining notes are on the crystal's structure and ground state.", "The crystal's relaxation moved far from the starting structure.", "DFT often gives a metal weak moments that the real one lacks, so this one's may not be real."]}, "run_times": {"this_calculation": ["r²SCAN relaxation in a fixed cell for the elastic constants, 9 runs (50 atoms, 144 k-points, spin-polarised): from 68 min (6 steps) to 4.4 h (9 steps) on 16 vCPUs, summing to 22 h.", "r²SCAN relaxation in a fixed cell for the elastic constants, with its SCF unconverged, 2 runs (50 atoms, 144 k-points, spin-polarised, 3 steps): 3.9 to 6.5 h each on 16 vCPUs (AMD EPYC).", "r²SCAN relaxation in a fixed cell for the elastic constants, 4 runs (50 atoms, 144 k-points, spin-polarised): from 19 min (9 steps) to 41 min (11 steps) on 32 vCPUs (AMD EPYC), summing to 2.0 h.", "r²SCAN single point for the elastic constants (50 atoms, 144 k-points, spin-polarised): 16 min on 16 vCPUs (Intel Xeon).", "r²SCAN relaxation in a fixed cell for the elastic constants, unfinished (50 atoms, 144 k-points, spin-polarised): 6.0 h on 32 vCPUs (Intel Xeon).", "Together these used 779 vCPU-hours."]}}